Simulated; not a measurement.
{"formula": "Li2CuSn2", "space_group": "I4_1/amd", "property": "relaxed structure and formation energy", "method": {"name": "r²SCAN", "program": "dft", "known_error": "On alloys and other crystals with few anions or none in our tests, it missed measured formation enthalpies by 0.05 eV per atom and volumes by 1.5% on average. Its competing phases and elements may have used one too. Put on one zero, their energies agreed within 0.13 meV per atom in nine of ten, but about one magnetic run in fifty ended in another state."}, "notes": ["A learned potential took the relaxation's first steps, and DFT finished it. No distortion of lower symmetry was looked for, except any that an order of spins or orbitals brings, so the crystal may be unstable against one.", "The values with spin–orbit coupling rest on a further run, with no atom moved. All the others leave it out.", "The hull is built from a list of measured and predicted phases of these elements, in the same method. Most of those were relaxed by a learned potential and then loosely by DFT, which in a few left the potential's cell as it was.", "In our tests the cohesive energies of 22 transition metals missed by 0.4 eV per atom on average, and a compound carries its elements' errors in proportion.", "The states at the Fermi level are averaged over about 0.1 eV.", "The formation energy is relative to bcc Li, fcc Cu and grey Sn.", "Our list of phases has no other structure of this formula, so none was compared.", "r²SCAN puts grey tin, the reference for Sn, about 0.1 eV per atom too far below white tin, the metal (against the real difference in Mehl et al., arXiv:2010.07168). So a metal's formation energy can be about 0.1 eV too high for each Sn atom, as our fit to measured intermetallics also finds, with a wide scatter. That changes its energy above the hull only where elemental Sn is a competing phase."], "structure": {"origin_choice": 2, "cell": {"a": 4.422, "c": 19.245}, "sites": [["Li", "8e", 0, 0.25, 0.0487], ["Cu", "4a", 0, 0.75, 0.125], ["Sn", "8e", 0, 0.25, 0.1984]], "relaxed_in": "r²SCAN", "before_relaxation": {"source": "a calculated one from the Materials Project", "space_group": "I4_1/amd", "origin_choice": 2, "cell": {"a": 4.406, "c": 19.341}, "sites": [["Li", "8e", 0, 0.25, 0.0489], ["Cu", "4a", 0, 0.75, 0.125], ["Sn", "8e", 0, 0.25, 0.1984]]}}, "values": {"formation_energy_eV_per_atom": -0.321, "energy_above_hull_meV_per_atom": 0, "cohesive_energy_eV_per_atom": 3.04, "band_gap_eV": 0.0, "states_at_fermi_level_per_eV_per_atom": 0.26, "unenhanced_sommerfeld_coefficient_mJ_per_K2_per_mol_of_atoms": 0.61, "density_g_per_cm3": 5.56, "volume_Å3_per_atom": 18.81, "magnetic_order": "none", "formation_energy_with_spin_orbit_eV_per_atom": -0.322, "band_gap_with_spin_orbit_eV": 0.0, "states_at_fermi_level_with_spin_orbit_per_eV_per_atom": 0.25, "dimensions_of_bonding": 3, "is_polar": false, "nearest_neighbours_Å": {"Cu–Sn": 2.62, "Li–Cu": 2.65}, "neighbours": {"Li": "2 Cu at 2.65 Å, 7 Sn (1 at 2.88, 2 at 2.93 and 4 at 3.13 Å) and 2 Li at 2.90 Å", "Cu": "4 Sn at 2.62 Å and 4 Li at 2.65 Å", "Sn": "2 Cu at 2.62 Å, 7 Li (1 at 2.88, 2 at 2.93 and 4 at 3.13 Å) and 2 Sn at 2.97 Å"}, "lowest_mixture_of_other_formulas": [{"formula": "LiSn", "space_group": "I4_1/amd", "share_of_atoms": 0.6, "formation_energy_eV_per_atom": -0.329, "structure_is_from": "the Materials Project"}, {"formula": "LiCu2Sn", "space_group": "P6_3/mmc", "share_of_atoms": 0.4, "formation_energy_eV_per_atom": -0.186, "structure_is_from": "the Materials Project"}], "energy_above_that_mixture_meV_per_atom": -49}, "notes_on_the_results": {"notes": ["The relaxed crystal is itself among the listed phases, one from the Materials Project, and the Materials Project or the COD lists a sample in its space group.", "No moments survive from a start with parallel spins."]}, "run_times": {"relaxation_and_ground_state": ["r²SCAN single point, 4 runs (10 atoms): from 8 s (243 k-points, light settings) to 15 s (512 k-points) on 4 vCPUs (AMD EPYC), summing to 43 s.", "r²SCAN relaxation (10 atoms, 243 k-points, 5 steps): 7 s on 16 vCPUs (AMD EPYC).", "r²SCAN single point with band energies (10 atoms, 243 k-points, bands at 127 k-points): 8 s on 16 vCPUs (AMD EPYC).", "r²SCAN single point with density of states (10 atoms, 147 k-points, 1,176-point k-mesh for the density of states): 14 s on 4 vCPUs (AMD EPYC).", "r²SCAN+SOC single point with density of states (10 atoms, 147 k-points, 1,176-point k-mesh for the density of states): 18 s on 16 vCPUs (AMD EPYC).", "Together these used 13 vCPU-minutes."]}}